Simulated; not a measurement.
{"material": "amorphous SiO₂/largely crystalline HfO₂ with an oxide layer of 75% Dy and 25% Tl", "family": "dipole layers between amorphous silica and largely crystalline hafnia", "design": {"dopant": "Tl", "codopant": "Dy", "share": 75}, "added_cations_1e14_per_cm2": {"Dy": 5.44, "Tl": 1.81}, "method": "Learned potentials made this structure. NEP89 quenched the two films, and PET-MAD relaxed them, and then, with every mass set to 25 u, melted the middle of the stack at 5000 K, held it at 3200 K for 4.5 ps, cooled it to 1400 K in 9 ps and then to 100 K, and relaxed it. r²SCAN in our DFT code at 500 eV (PAW, Γ point, dipole correction) then relaxed it for up to 12 steps, towards 0.12 eV/Å. Atoms tagged 0 stayed where the potentials put them, and those tagged 2 moved as one body. The undoped stacks' and crystalline oxides' values were calculated beforehand in our DFT code, with the same PAW files. A threshold shift is the vacuum step of a blank, which is the same stack with a layer of HfO₂, less this stack's. The learned potential is poor for open 4f shells, so it melted Y in place of Dy, and only the DFT relaxation tells the two apart. There Dy is trivalent, with its 4f electrons held in the core, so their levels are left out of the gap.", "check_against_measurements": "This method missed its check: for six elements, differences between mean shifts were 0.32 V off, where 0.25 was allowed and predicting no change gives 0.44. That supports a large change's direction, and not its size. The other quantities are unchecked. Measured with Dy alone, in other stacks: about −0.25 V from a 1 nm cap, of which an unknown share reached the interface (Van Elshocht et al., Journal of Vacuum Science and Technology B 27, 209, 2009). No measured shift was compared for Tl.", "limits": "There is no silicon channel, gate metal or fixed charge, and the layer was put at the interface by hand. The potentials have no explicit long-range electrostatics. PET-MAD's energies favour large dipoles more than r²SCAN's do, so it probably exaggerates differences between layers. The slab's free faces can set its gap. The melt's height is fixed by an assumed volume for each oxide, which the added thickness mostly repeats.", "note": "This is one small glass. Its step scatters from glass to glass by 0.6 to 1.2 V, depending on the layer, so only the mean of many is a prediction. A state's shares are as our DFT code divides it among the atoms, and another division would give other shares.", "caution": "Some of these results are doubtful; see the notes after them.", "zero_of_the_shifts": "The blank only adds HfO₂ to HfO₂, which should shift nothing, yet its vacuum step lies 0.26 ± 0.05 V from that of the stack with no layer, for an unknown cause. So the zero of these shifts is unsure by about that much, and those from the blank were mostly more negative than the measured ones.", "threshold_shift_of_all_cells_V": {"mean": -0.504, "standard_error": 0.078, "cells": 124, "mean_from_the_stack_with_no_layer": -0.222}, "r2SCAN": {"vacuum_step_hafnia_less_silica_eV": 0.075, "slab_gap_eV": 3.895, "highest_filled_state_shares": {"Si": 0.0, "O": 0.94, "Hf": 0.04, "Dy": 0.01, "Tl": 0.01}, "lowest_empty_state_shares": {"Si": 0.19, "O": 0.54, "Hf": 0.0, "Dy": 0.01, "Tl": 0.26}, "threshold_shift_V": -1.316, "largest_force_left_eV_per_angstrom": 0.104, "dopants": {"Dy": {"effective_coordination_number": 5.74, "oxygen_bond_angstrom": 2.291, "share_of_its_oxygens_on_Si": 0.26, "share_of_its_oxygens_on_Hf": 0.7}, "Tl": {"effective_coordination_number": 6.16, "oxygen_bond_angstrom": 2.889, "share_of_its_oxygens_on_Si": 0.77, "share_of_its_oxygens_on_Hf": 0.23}}, "Si_O_Si_bridges": 44, "oxygens_on_one_Si": 8, "O_O_bonds": 0}, "structure_from_the_learned_potentials": {"cell_angstrom": [10.5, 10.5, 29.0], "elements": "Si Si O O O O Si Si O Si Si Si O O Si O O O O O Si Si Si O Si Si O O Si Si O Si O O O O O Si Si O O O O O O O O O O O Si O Si O O O Si O O O Si O O O O O O O O Si Si O O O O O Hf Hf Hf O O O Hf O O O O O Hf O Hf O Hf O O O O Hf O O Hf O Hf Hf Hf O O Hf Hf O Hf O O O O O Hf O O O O O Hf Hf Hf O Hf O Hf O O O O O O Hf O O O O O Hf O Hf O Dy O Dy O O O O O Tl O Dy Dy O Dy O Dy Tl", "tags": "111011101000100000101010100111110001000011100110010010100101111001100101112111111212122221212121122212221112112222121112212121122211112222221121111111111111111111", "positions_angstrom": [[0.219, 0.491, 11.026], [8.219, 1.009, 9.13], [2.161, 5.821, 9.556], [2.651, 1.291, 7.124], [3.554, 7.49, 13.279], [7.764, 9.543, 12.323], [4.033, 8.755, 12.358], [8.625, 1.405, 6.014], [3.948, 10.21, 13.124], [2.862, 2.906, 7.054], [1.826, 6.92, 8.407], [10.411, 3.842, 5.964], [2.239, 2.425, 12.696], [6.499, 3.457, 7.287], [7.624, 4.631, 7.332], [4.256, 3.054, 6.133], [7.015, 5.874, 6.508], [8.949, 10.359, 5.592], [5.509, 8.378, 11.835], [7.37, 8.236, 5.466], [4.675, 0.968, 14.018], [3.783, 0.12, 7.161], [2.545, 4.262, 9.855], [3.461, 9.398, 6.13], [7.106, 8.278, 11.638], [7.291, 8.768, 8.672], [8.755, 1.414, 7.657], [6.172, 0.469, 14.367], [6.991, 5.424, 12.793], [7.816, 3.979, 10.232], [8.188, 9.751, 16.395], [3.486, 3.385, 12.61], [2.096, 7.242, 5.261], [6.136, 8.044, 7.782], [7.091, 1.838, 5.528], [4.772, 2.369, 13.015], [9.135, 4.276, 6.877], [0.604, 6.722, 5.748], [6.324, 7.329, 6.318], [3.176, 3.6, 8.512], [10.428, 1.939, 11.795], [0.529, 10.036, 12.262], [7.54, 2.367, 9.833], [7.843, 4.937, 8.895], [9.776, 2.42, 5.382], [7.478, 8.064, 10.079], [1.548, 8.388, 9.05], [1.421, 3.504, 6.547], [3.222, 7.095, 7.584], [9.27, 4.103, 10.845], [3.409, 7.758, 6.106], [8.639, 8.682, 7.713], [4.029, 6.105, 14.055], [4.869, 7.239, 5.597], [3.165, 8.952, 11.009], [10.0, 7.893, 5.483], [8.78, 8.806, 6.064], [1.544, 0.348, 10.001], [7.026, 10.352, 8.92], [5.627, 5.828, 13.612], [0.158, 3.54, 11.49], [3.376, 4.713, 13.526], [1.177, 3.526, 10.217], [5.224, 0.85, 6.937], [3.758, 9.966, 8.622], [0.452, 4.575, 12.659], [3.64, 3.966, 11.047], [0.204, 5.249, 5.128], [0.657, 6.54, 7.365], [2.492, 9.563, 9.674], [5.748, 2.313, 6.415], [9.405, 0.38, 10.027], [6.458, 4.354, 18.276], [9.235, 2.779, 19.638], [7.919, 2.484, 23.867], [8.77, 2.488, 16.699], [7.526, 6.129, 18.551], [4.682, 0.682, 19.635], [4.778, 7.746, 19.651], [0.879, 1.098, 18.128], [3.61, 9.415, 19.966], [2.669, 5.989, 23.861], [10.375, 7.476, 19.731], [10.361, 2.487, 23.81], [8.595, 5.739, 16.916], [7.921, 5.983, 23.862], [2.662, 9.488, 23.864], [10.314, 7.74, 21.853], [9.065, 7.736, 23.44], [8.161, 4.909, 13.764], [6.478, 9.484, 22.34], [3.466, 7.909, 17.893], [9.066, 0.733, 23.442], [3.806, 4.218, 17.544], [7.592, 4.231, 22.05], [6.094, 0.65, 18.14], [6.208, 6.074, 20.221], [3.813, 0.736, 23.44], [5.065, 0.734, 21.855], [7.594, 0.732, 22.054], [4.849, 4.152, 19.568], [5.065, 7.734, 21.853], [3.813, 7.737, 23.437], [3.815, 4.236, 23.442], [10.339, 1.029, 19.796], [6.273, 9.438, 20.134], [1.144, 2.552, 20.29], [1.229, 5.989, 22.334], [8.049, 9.948, 14.296], [9.155, 5.728, 19.69], [6.479, 5.983, 22.339], [7.593, 7.736, 22.052], [5.065, 4.235, 21.857], [10.316, 0.736, 21.854], [0.228, 6.115, 15.211], [10.362, 5.988, 23.807], [2.784, 5.992, 17.53], [3.542, 1.34, 15.116], [3.746, 2.463, 19.42], [2.343, 7.74, 22.046], [2.344, 0.739, 22.048], [9.609, 0.594, 14.555], [6.478, 2.482, 22.34], [2.113, 9.402, 18.206], [1.226, 9.489, 22.335], [8.776, 8.032, 18.594], [7.281, 9.507, 18.264], [10.357, 9.489, 23.809], [1.23, 2.488, 22.337], [2.668, 2.488, 23.866], [1.023, 4.438, 17.811], [0.754, 9.455, 19.947], [1.124, 5.962, 20.287], [8.821, 0.38, 18.631], [5.104, 9.484, 23.807], [9.066, 4.233, 23.437], [5.11, 2.484, 23.814], [5.111, 5.988, 23.813], [7.914, 9.485, 23.872], [2.344, 4.238, 22.05], [6.221, 7.716, 18.112], [0.151, 4.246, 19.698], [10.316, 4.234, 21.852], [9.926, 0.806, 16.59], [3.676, 6.191, 15.626], [10.045, 4.216, 16.059], [0.832, 2.192, 15.748], [9.816, 6.346, 13.316], [7.649, 6.85, 12.246], [3.416, 0.359, 17.913], [3.749, 5.932, 19.403], [6.15, 2.47, 20.237], [0.719, 9.57, 16.605], [5.027, 1.403, 10.483], [8.958, 8.156, 14.399], [1.316, 0.958, 13.872], [2.648, 2.281, 17.233], [0.986, 7.324, 18.05], [7.485, 2.364, 18.478], [6.777, 4.494, 11.416], [9.806, 7.741, 16.39], [5.829, 3.918, 15.767]]}, "structure_after_r2SCAN": {"cell_angstrom": [10.5, 10.5, 29.0], "elements": "Si Si O O O O Si Si O Si Si Si O O Si O O O O O Si Si Si O Si Si O O Si Si O Si O O O O O Si Si O O O O O O O O O O O Si O Si O O O Si O O O Si O O O O O O O O Si Si O O O O O Hf Hf Hf O O O Hf O O O O O Hf O Hf O Hf O O O O Hf O O Hf O Hf Hf Hf O O Hf Hf O Hf O O O O O Hf O O O O O Hf Hf Hf O Hf O Hf O O O O O O Hf O O O O O Hf O Hf O Dy O Dy O O O O O Tl O Dy Dy O Dy O Dy Tl", "tags": "111011101000100000101010100111110001000011100110010010100101111001100101112111111212122221212121122212221112112222121112212121122211112222221121111111111111111111", "positions_angstrom": [[0.238, 0.425, 10.914], [8.273, 0.959, 9.13], [2.169, 5.822, 9.554], [2.651, 1.291, 7.124], [3.522, 7.28, 13.023], [7.819, 9.531, 12.073], [4.036, 8.638, 12.278], [8.625, 1.405, 6.014], [3.949, 10.025, 13.175], [2.862, 2.906, 7.054], [1.826, 6.92, 8.407], [10.411, 3.842, 5.964], [2.257, 2.181, 12.543], [6.499, 3.457, 7.287], [7.624, 4.631, 7.332], [4.256, 3.054, 6.133], [7.015, 5.874, 6.508], [8.949, 10.359, 5.592], [5.52, 8.351, 11.75], [7.37, 8.236, 5.466], [4.83, 0.842, 13.866], [3.783, 0.12, 7.161], [2.545, 4.258, 9.867], [3.461, 9.398, 6.13], [7.106, 8.231, 11.544], [7.291, 8.768, 8.672], [8.755, 1.414, 7.657], [6.341, 0.372, 14.124], [6.98, 5.37, 12.696], [7.904, 3.98, 10.231], [8.511, 9.719, 16.046], [3.479, 3.182, 12.527], [2.096, 7.242, 5.261], [6.136, 8.044, 7.782], [7.091, 1.838, 5.528], [4.821, 2.188, 12.785], [9.135, 4.276, 6.877], [0.604, 6.722, 5.748], [6.324, 7.329, 6.318], [3.176, 3.6, 8.512], [10.272, 1.863, 11.533], [0.62, 9.961, 12.11], [7.721, 2.355, 9.856], [7.843, 4.937, 8.895], [9.776, 2.42, 5.382], [7.479, 7.951, 10.001], [1.536, 8.385, 9.037], [1.421, 3.504, 6.547], [3.222, 7.095, 7.584], [9.326, 4.266, 10.919], [3.409, 7.758, 6.106], [8.639, 8.682, 7.713], [4.0, 5.944, 13.888], [4.869, 7.239, 5.597], [3.169, 8.951, 10.96], [10.0, 7.893, 5.483], [8.78, 8.806, 6.064], [1.569, 0.376, 9.892], [7.026, 10.352, 8.92], [5.592, 5.699, 13.47], [0.123, 3.429, 11.559], [3.369, 4.481, 13.498], [1.171, 3.6, 10.315], [5.224, 0.85, 6.937], [3.758, 9.966, 8.622], [0.33, 4.197, 12.941], [3.652, 3.913, 11.019], [0.204, 5.249, 5.128], [0.657, 6.54, 7.365], [2.489, 9.565, 9.644], [5.748, 2.313, 6.415], [9.449, 0.184, 9.897], [6.797, 4.337, 17.847], [9.545, 2.751, 19.229], [8.274, 2.467, 23.445], [9.078, 2.506, 16.273], [7.869, 6.115, 18.103], [5.019, 0.669, 19.249], [5.113, 7.721, 19.262], [1.194, 0.974, 17.753], [3.952, 9.408, 19.585], [3.024, 5.971, 23.439], [10.682, 7.464, 19.332], [10.716, 2.47, 23.388], [8.992, 5.718, 16.52], [8.276, 5.965, 23.44], [3.018, 9.47, 23.443], [10.67, 7.722, 21.432], [9.421, 7.719, 23.018], [8.17, 4.893, 13.648], [6.834, 9.466, 21.918], [3.759, 7.87, 17.584], [9.422, 0.716, 23.02], [4.107, 4.204, 17.256], [7.947, 4.213, 21.629], [6.419, 0.629, 17.732], [6.575, 6.058, 19.795], [4.168, 0.718, 23.018], [5.42, 0.717, 21.434], [7.949, 0.714, 21.632], [5.198, 4.136, 19.18], [5.421, 7.716, 21.431], [4.168, 7.72, 23.015], [4.17, 4.219, 23.02], [10.654, 1.014, 19.412], [6.624, 9.422, 19.738], [1.46, 2.54, 19.845], [1.585, 5.972, 21.912], [8.294, 9.936, 14.012], [9.472, 5.724, 19.29], [6.834, 5.966, 21.917], [7.948, 7.718, 21.63], [5.42, 4.217, 21.435], [10.672, 0.718, 21.432], [0.462, 6.18, 14.735], [10.717, 5.971, 23.385], [3.003, 5.937, 17.342], [3.782, 1.333, 14.98], [4.078, 2.44, 19.086], [2.698, 7.722, 21.624], [2.699, 0.721, 21.627], [9.844, 0.588, 14.231], [6.833, 2.464, 21.918], [2.448, 9.403, 17.822], [1.582, 9.471, 21.913], [9.095, 8.029, 18.199], [7.585, 9.477, 17.896], [10.712, 9.471, 23.388], [1.585, 2.47, 21.915], [3.023, 2.47, 23.444], [1.322, 4.419, 17.391], [1.089, 9.431, 19.551], [1.464, 5.942, 19.821], [9.13, 0.375, 18.238], [5.459, 9.466, 23.386], [9.421, 4.215, 23.016], [5.465, 2.466, 23.392], [5.467, 5.97, 23.391], [8.27, 9.467, 23.451], [2.699, 4.22, 21.629], [6.537, 7.704, 17.689], [0.431, 4.232, 19.28], [10.671, 4.216, 21.43], [10.183, 0.803, 16.265], [3.679, 6.176, 15.424], [10.42, 4.139, 15.455], [1.12, 2.124, 15.443], [9.824, 6.281, 12.997], [7.599, 6.807, 12.167], [3.738, 0.354, 17.556], [4.09, 5.911, 19.129], [6.496, 2.455, 19.82], [1.125, 9.629, 15.997], [5.055, 1.564, 10.245], [9.151, 8.135, 14.024], [1.621, 0.567, 13.857], [2.911, 2.29, 16.952], [1.261, 7.383, 17.624], [7.802, 2.347, 18.066], [6.777, 4.424, 11.341], [10.138, 7.732, 15.989], [6.162, 3.673, 15.432]]}, "notes_on_the_results": {"known_limit": "Where our DFT code holds a lanthanide's 4f shell in the core, it uses pslibrary's PAW files with an added f projector. That projector was set by agreement with VASP, so a repeat in VASP isn't wholly independent. "}, "run_times": ["melt and quench of 2 cells with the learned potential PET-MAD, 64 runs (162 atoms): 2,609 to 7,715 s each on 4 vCPUs (AMD EPYC, Intel Xeon).", "r²SCAN relaxation in our DFT code, 124 runs (162 atoms): 99 to 851 s each on 16 vCPUs (AMD EPYC, Intel Xeon).", "HSE06 single point in our DFT code, 4 runs (162 atoms): 441 to 795 s each on 16 vCPUs (AMD EPYC, Intel Xeon)."]}